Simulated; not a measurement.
{"formula": "GaSiSe", "space_group": "R-3m", "property": "lattice thermal conductivity", "of": {"temperature_K": 300}, "method": {"name": "the phonons' Boltzmann equation with three-phonon, four-phonon and isotope scattering, and wave-like tunnelling between branches, on forces from r²SCAN+rVV10", "program": "The DFT code, phono3py 4.13 and FourPhonon 1.3, with our own scripts for the force constants", "known_error": "In our test of r²SCAN+rVV10 near 300 K on 14 crystals of layers or chains, and none of molecules, it was typically a factor of 1.4 from the measured value, and mostly too high."}, "notes": ["The conductivity is a mean over directions, for the perfect lattice as it is at 0 K, whether or not that survives to this temperature.", "The force constants were fitted to the forces in 124 randomly displaced supercells, with Born charges found by perturbation theory with r²SCAN.", "Across weak bonds the value is the least sure: in three layered crystals, other random supercells moved it by 11 to 24%, and the ratio of the best direction to the worst by up to 37%.", "The strongest bonds set the cubic forces' share, which says little of a loosely held atom.", "The carriers' medians are weighted by the heat that each mode carries, and that of the free path needn't be the product of the other two. These medians follow whichever modes still carry the heat, so more scattering can raise them.", "The carriers' speed along a direction is only its part that way, and the figures that name no direction are of the mean.", "Branches are counted from the lowest at each wavevector.", "The phonons' mesh has 2,025 wavevectors, and a listed mode's share of the heat is that of all its equivalent wavevectors together. The modes nearest Γ also stand for the longer waves that the mesh misses, so their shares, and those of the lowest frequencies, depend on the mesh.", "The grains' walls are taken to scatter every phonon. The values by axis within one grain include tunnelling.", "The crystal is taken as perfectly ordered, and any mixing of its elements on one kind of site, as in a solid solution, would usually lower the conductivity, and greatly if their masses differ widely.", "Wavevectors q are in the reciprocal axes of the conventional cell.", "The remaining notes are on the crystal's structure and ground state.", "The gap in r²SCAN+rVV10 is typically 20 to 30% too narrow, by our tests."], "caution": "Some of these results are doubtful; see the notes after them.", "values": {"conductivity_W_per_m_K": 25, "conductivity_by_axis_W_per_m_K": {"a": 36, "b": 36, "c": 2.4}, "isotopically_pure_conductivity_W_per_m_K": 27, "conductivity_in_100_nm_grains_W_per_m_K": 11, "conductivity_by_axis_within_one_100_nm_grain_W_per_m_K": {"a": 16, "b": 16, "c": 0.82}, "frequency_below_which_heat_is_carried_in_100_nm_grains_cm-1": {"50%": 78, "90%": 183}, "percent_of_heat_by_the_lowest_three_branches_in_100_nm_grains": 46, "lattice_thermal_diffusivity_mm2_per_s": 15, "isochoric_heat_capacity_MJ_per_m3_K": 1.59, "heat_carriers": {"median_free_path_nm": 190, "median_speed_km_per_s": 2.5, "median_lifetime_ps": 70, "percent_of_heat_capacity_that_carries_half_the_heat": 3.0}, "heat_carriers_along_the_best_direction": {"median_speed_km_per_s": 2.1, "median_lifetime_ps": 69, "percent_of_heat_capacity_that_carries_half_the_heat": 2.1}, "heat_carriers_along_the_worst_direction": {"median_speed_km_per_s": 1.4, "median_lifetime_ps": 110, "percent_of_heat_capacity_that_carries_half_the_heat": 0.1}, "frequency_below_which_heat_is_carried_cm-1": {"50%": 63, "90%": 160}, "percent_of_heat_by_frequency_cm-1": {"0 to 20": 3, "20 to 40": 20, "40 to 60": 20, "60 to 80": 28, "80 to 100": 7, "100 to 120": 4, "120 to 140": 3, "140 to 160": 5, "160 to 180": 5, "180 to 200": 1, "over 200": 4}, "percent_of_heat_by_branch": {"1": 18, "2": 25, "3": 18, "4": 9, "5": 8, "6": 1, "7 to 18": 20}, "modes_that_carry_the_most_heat": [{"branch": 3, "at": "q = (1/15, 0, 0)", "equivalent_wavevectors": 6, "frequency_cm-1": 34, "speed_km_per_s": 4.7, "lifetime_ps": 110, "percent_of_heat": 2.0}, {"branch": 2, "at": "q = (1/15, 0, 0)", "equivalent_wavevectors": 6, "frequency_cm-1": 21, "speed_km_per_s": 2.9, "lifetime_ps": 250, "percent_of_heat": 1.8}, {"branch": 3, "at": "q = (1/15, 0, 1/3)", "equivalent_wavevectors": 6, "frequency_cm-1": 35, "speed_km_per_s": 4.6, "lifetime_ps": 110, "percent_of_heat": 1.7}, {"branch": 2, "at": "q = (0, 1/15, 1/3)", "equivalent_wavevectors": 6, "frequency_cm-1": 22, "speed_km_per_s": 2.9, "lifetime_ps": 260, "percent_of_heat": 1.5}, {"branch": 3, "at": "q = (0, 1/15, 1/3)", "equivalent_wavevectors": 6, "frequency_cm-1": 35, "speed_km_per_s": 4.6, "lifetime_ps": 75, "percent_of_heat": 1.1}, {"branch": 2, "at": "q = (1/15, 0, 1/3)", "equivalent_wavevectors": 6, "frequency_cm-1": 22, "speed_km_per_s": 2.9, "lifetime_ps": 160, "percent_of_heat": 0.9}, {"branch": 1, "at": "q = (1/15, 0, 0)", "equivalent_wavevectors": 6, "frequency_cm-1": 15, "speed_km_per_s": 2.4, "lifetime_ps": 180, "percent_of_heat": 0.9}, {"branch": 3, "at": "q = (1/15, 0, 2/3)", "equivalent_wavevectors": 6, "frequency_cm-1": 37, "speed_km_per_s": 4.3, "lifetime_ps": 83, "percent_of_heat": 0.8}], "heat_capacity_weighted_anharmonic_linewidth_percent_of_frequency": 0.59, "cubic_forces_at_classical_thermal_displacements_percent_of_harmonic": 16, "four_phonon_percent_of_heat_carrying_phonons_scattering": 10, "tunnelling_percent_of_conductivity": 0}, "structure": {"cell": {"a": 3.801, "c": 33.32}, "sites": [["Ga", "6c", 0, 0, 0.2503], ["Si", "6c", 0, 0, 0.1785], ["Se", "6c", 0, 0, 0.3825]], "relaxed_in": "r²SCAN+rVV10", "starting_structure": "a calculated one, made by putting other elements into a structure from the Materials Project or the Crystallography Open Database and relaxing it with the learned potential PET-OMat"}, "ground_state": {"method": "r²SCAN+rVV10", "program": "dft", "energy_above_hull_meV_per_atom": 4, "magnetic_order": "none"}, "notes_on_the_results": {"notes": ["The conductivity would be 13% higher without four-phonon scattering, and 10% lower in the relaxation-time approximation.", "Our own correction for the longest sound waves, which phono3py's mesh samples poorly, gives 6% of the conductivity.", "By the fitted force constants, the lowest optical mode at Γ is 50 cm⁻¹, moving the atoms mostly perpendicular to c, with 53% of its kinetic energy on Se and 47% on Ga; and the lowest mode of the waves that double the cell, at q = (0, 0, 3/2), is 18 cm⁻¹, moving the atoms mostly perpendicular to c, with 44% of its kinetic energy on Se, 40% on Ga and 17% on Si. Under 40 cm⁻¹ the fit can be off by tens of cm⁻¹, and can hide a weak instability. A mode can be low because its atoms are heavy, so these shares needn't show which atom is held most loosely.", "A separate calculation of its harmonic spectrum, by frozen waves, found no imaginary mode at its own wavevectors."]}, "run_times": {"this_property": ["Drawing of randomly displaced supercells: 1 s on 4 vCPUs (Intel Xeon).", "r²SCAN+rVV10 single point, 98 runs: from 5 s (30 atoms, 10 k-points) to 18 s (30 atoms, 24 k-points) on 16 vCPUs, summing to 15 min.", "r²SCAN+rVV10 single point, 30 runs (18 atoms): from 14 s (18 k-points) to 22 s (20 k-points) on 4 vCPUs (AMD EPYC), summing to 8.6 min.", "r²SCAN DFPT permittivity and Born charges with their ground state (6 atoms, 169 k-points, 392-point k-mesh for the density and further k-points of its own for the field's response): 29 s on 16 vCPUs (AMD EPYC).", "phono3py and FourPhonon, phonon Boltzmann transport with three-phonon scattering and randomly sampled four-phonon processes, after a fit of force constants to given forces (6 atoms, 2,025 three-phonon q-points): 5.0 min on 16 vCPUs (AMD EPYC).", "Together these used 6.1 vCPU-hours."]}}